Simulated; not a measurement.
{"title": "A matched pair for the selective deposition of Ru: RuO₄, with BuSH as the inhibitor, on Cu(111) and on SiOCH", "precursor": "RuO₄ [ruthenium tetroxide]", "inhibitor": "BuSH [butanethiol]", "co-reactant": "H₂ [hydrogen]", "series": ["Selective deposition: each precursor, after BuSH [butanethiol], on two surfaces. The first is bare Cu(111), and the second is methylated amorphous SiO₂ (a model of SiOCH), with 2.8 Si–CH₃ and 1.4 OH per nm²", "Selective deposition: RuO₄ [ruthenium tetroxide], after each inhibitor, on two surfaces. The first is bare Cu(111), and the second is methylated amorphous SiO₂ (a model of SiOCH), with 2.8 Si–CH₃ and 1.4 OH per nm²"], "method": "Plane-wave PAW DFT, on periodic slabs. Learned potentials quenched any glass and proposed the poses and paths, and r²SCAN+rVV10 refined the lowest, so it gives the structures, bond lengths and charges. The other functionals' energies are single points on those structures, with hybrids only where the slab has a gap. A lower pose or path may exist, and only a few sorts of first reaction were searched. On a layer those were up to three sorts at what is left of the surface, and one attack on the inhibitor.", "known_errors": "Such calculations failed our test of whether they predict a measured selectivity. A kinetic rule, which we fixed beforehand, turned their energies into a call of growth on one surface, on the other, or with no selectivity. It was right for 22 of 50 published cases (44%), where always saying “no selectivity” is right for 25. Of the 25 selective cases it got 6 and had 3 backwards, and it called 9 of the other 25 selective. Where all the functionals agreed it was right for 19 of 38. On 24 further cases it got 11, as does that same guess. This tests the slabs, the energies and that rule together, and says nothing of any one energy's accuracy. The simpler comparisons of rates that are given here weren't tested themselves, and neither they nor the methods' agreement should be read as a forecast of whether or where a film grows. Each surface is one small, ideal patch, which is taken to stay as it is. A rate is that of the most reactive site that was found, however scarce, so a face with few such sites can seem as reactive as one with many. Steps, grain boundaries, dirt, later reactions, the precursor's decomposition in the gas and the growth of nuclei are left out, so a ratio of first steps' rates isn't a film's selectivity. This method's transition states missed our check against measurements: r²SCAN+rVV10 put 18 of 19, mostly of small molecules on silicon and metals, lower against the gas than experiments do, and was off by 0.38 eV on average (76% of their mean size, or 3.7 decades in a rate at 250 °C), and rev-vdW-DF2 by 0.30 eV (59%). A second check judged r²SCAN+rVV10's mean errors by pass marks that we fixed beforehand. Its measurements are mostly of small molecules, and its desorptions mostly of weakly bound ones, near 200 K. The 55 free-energy barriers to desorption from metals were 22% off, mostly too high, which passes, but is no better than guessing one value for all (rev-vdW-DF2 was 30% off, mostly too low, and misses). Without Au and Ag r²SCAN+rVV10's error is 32%, which would miss. The 31 on bare oxides and graphite were 18% off, which passes (rev-vdW-DF2 was 29% off, and misses). The 20 prefactors of desorption were 1.5 decades off, mostly too high, which only just passes, but is no better than guessing one value for all. The 16 free-energy barriers to a first reaction on metals were 26% off, mostly too low, which misses (rev-vdW-DF2 was 26% off, mostly too low, and misses). The 14 free-energy barriers to a layer's decomposition on metals were 51% off, mostly too high, which misses, and is no better than guessing one value for all (rev-vdW-DF2 was 50% off, and misses). The worst was four times too high, in a perfect layer that left its fragments no free site, and 3 more layers gave no value. The 10 chances that a precursor reacts at a collision were 4.2 decades off, too high in 8, which misses, and is no better than guessing one value for all (rev-vdW-DF2 was 4.0 decades off, too high in 8, and misses). About half of those references are our estimates from the dose that saturates a face, whereas the calculation is for its best site. The 12 chances that H₂ or CH₄ reacts at a collision with a metal were 1.6 decades off, too high in 12, which passes (rev-vdW-DF2 was 1.0 decades off, too high in 10, and passes). The 43 full layers' densities were 27% off, which misses. On metals the outcome was right for 42 of 43 molecules that react on heating, and 18 of 27 that leave whole, which misses. Another 5 of its slowest cases hadn't ended. No rate was checked for a precursor of Mo, Ru or Hf, on a native oxide, or for any precursor on a layer. The SiOCH slab may not be in its lowest form. ", "definitions": "Energies are electronic ones, in eV, with no zero-point term. A binding energy, a top and a reaction energy count from the surface and the molecule apart, and are negative where they lie lower. A reaction's top is its highest saddle, or what stands in for one, and its products may lie higher still. Its barrier is that top above the whole molecule's bound state, as it's given. No barrier was searched between that state and the gas or a path's start, so the desorption barrier is taken as the binding's size. A reaction's values are those of the site where its path was followed, and its product may lie lower at another. A table of the fastest reaction's rates takes each method's own fastest at each temperature. But on a layer each reaction's way in from the gas was followed too, and gives the top where it's the harder step. A layer's loss counts from the intact layer, with any co-reactant apart. It's that of one of the better-held molecules, so a weaker one may go sooner, and the last ones later. A method that has no value for it is given r²SCAN+rVV10's in the fates. Those and the uptakes are a freshly dosed layer's, before any co-reactant. A star marks what is bound to the surface, and ·H a molecule or ligand that has taken up a hydrogen.", "rates": {"about": "Rates are by transition-state theory, from each named method's energies on r²SCAN+rVV10's structures, with a value for each temperature. The spread is the range of the methods' logarithms. rev-vdW-DF2 and optB88-vdW are close kin, so their agreement shows little. Gases are ideal, with their translation, rigid rotation, symmetry number and spin. Calculated vibrations are r²SCAN+rVV10's harmonic ones, of the whole molecule and of the surface's light atoms that it engages. A small imaginary one counts as real, and any under 50 cm⁻¹ is raised to that. Vibrations from the clean face are r²SCAN+rVV10's harmonic ones for the same sort of state without the inhibitor, so they leave out any entropy that crowding takes. Estimated vibrations come from a rule of ours, which turns a gas's rigid motions into soft vibrations and is fitted to calculated ones, so their prefactors are only typical ones. On 919 calculated states, most of them outside that fit, it misses the free energy's thermal part by 12% on average (about 13-fold in a rate at 280 °C), and by far more with bulky ligands, so it's shifted to match a like calculated state where there is one. Every site is taken to cover 0.2 nm², to match the calculated one, to ignore its neighbours and to trap each molecule that strikes it while it's empty. Desorption follows from that by detailed balance. “At once” marks a constant over kT/h, about 10¹³ s⁻¹, where this theory fails and no spread is given. A reaction's rate is how fast an unreacted site is converted for good, if that were its only reaction. A product can fall back until its by-product leaves, or until a further step uses it up, which is assumed to take a second. Only the time that a site spends unreacted is counted, so a rate can exceed that step's. A layer's group that leaves as a molecule counts as lost only once it's in the gas. An H atom that splits off an arriving molecule on a metal is assumed not to return. The rate includes the wait for a molecule, so it can't exceed the collisions, and methods that all reach that limit may still differ on the barrier. Tunnelling, other conformers and a weakly bound molecule's free gliding are left out, so the spread isn't the whole error. These are single steps on an ideal face, and not rates of growth.", "celsius": [150, 250, 350], "pressures_Pa": {"precursor": 10, "inhibitor": 100, "co-reactant": 100}}, "surfaces": {"Cu(111)": {"is": "bare Cu(111)", "work_function_eV": {"r²SCAN+rVV10": 4.93}}, "SiOCH": {"is": "methylated amorphous SiO₂ (a model of SiOCH), with 2.8 Si–CH₃ and 1.4 OH per nm²", "note": "This is one patch of 1.5 nm² of one glass, whose sites differ from each other and from other patches'. It has strained small rings, and hollows about 5 Å deep. Its methyls are all on top, where a real low-k film also has them inside, and often pores.", "slab's_band_edges_from_the_vacuum_eV": {"r²SCAN+rVV10": {"highest_filled": -7.73, "lowest_empty": -1.43}, "HSE06-D3(BJ)": {"highest_filled": -8.57, "lowest_empty": -1.24}}}}, "precursor_on_the_clean_surfaces": {"Cu(111)": {"cell": "0.88 nm², 64 atoms before the gas, 4×4 k-points and 540 eV", "whole_molecule": {"held_by": "9 bonds between its O and the face's Cu and 1 bond between its Ru and the face's Cu", "shortest_distances_Å": {"its O to the face's Cu": 1.97, "its Ru to the face's Cu": 2.66}, "its_most_stretched_bond": "Ru–O, by 14%", "bader_charge_of_the_bound_molecule_e": -1.94, "binding_energy_eV": {"r²SCAN+rVV10": -3.62, "rev-vdW-DF2": -2.58, "optB88-vdW": -2.7, "spread": "1.04 eV (29%)"}, "vibrations": "calculated", "desorption": {"log10_prefactor_per_second_at_250_C": 16.9, "log10_rate_constant_per_second": {"r²SCAN+rVV10": [-25.5, -17.4, -11.9], "rev-vdW-DF2": [-13.1, -7.3, -3.5], "optB88-vdW": [-14.5, -8.4, -4.4], "spread": [12.4, 10.1, 8.4]}}}, "fastest_reaction_by_r²SCAN+rVV10_at_250_C": {"equation": "RuO₄ → RuO₃* + O*", "doubts": ["Some of these results are doubtful; see the notes after them."], "sort": "scission of its Ru–O bond", "lengths_at_its_top_Å": {"Ru–O, parting": 2.71}, "bader_charge_of_the_gas's_atoms_at_its_end_e": -2.28, "reaction_energy_eV": {"r²SCAN+rVV10": -3.31, "rev-vdW-DF2": -2.19, "optB88-vdW": -2.28, "spread": "1.12 eV (34%)"}, "vibrations": "calculated", "log10_prefactor_per_second_at_250_C": 13.0, "notes_on_the_results": {"doubts": ["By r²SCAN+rVV10 at 250 °C its product mostly falls back, so its rate rests on the assumed further step, and would be higher if that is quicker, as when its parts move apart on the metal or one of them desorbs.", "One of its bonds parts where no saddle was located, so its saddle is that of another stage.", "Its reaction energy is that of a lower form of the product, to which no way was calculated."]}}}, "SiOCH": {"cell": "1.45 nm², 109 atoms before the gas, 1×1 k-points and 540 eV", "doubts": ["Some of these results are doubtful; see the notes after them."], "whole_molecule": {"held_by": "1 hydrogen bond between its O and the face's H", "shortest_distances_Å": {"its O to the face's H": 2.04}, "bader_charge_of_the_bound_molecule_e": -0.03, "binding_energy_eV": {"r²SCAN+rVV10": -0.6, "rev-vdW-DF2": -0.48, "optB88-vdW": -0.69, "HSE06-D3(BJ)": -0.7, "ωB97M-V": -0.58, "spread": "0.22 eV (37%)"}, "vibrations": "calculated", "desorption": {"log10_prefactor_per_second_at_250_C": 15.4, "log10_rate_constant_per_second": {"r²SCAN+rVV10": [9.5, 10.7, 11.4], "rev-vdW-DF2": [11.0, 11.9, 12.5], "optB88-vdW": [8.5, 9.8, 10.7], "HSE06-D3(BJ)": [8.4, 9.8, 10.6], "ωB97M-V": [9.8, 10.9, 11.6], "spread": [2.6, 2.1, 1.9]}}}, "fastest_reaction_by_r²SCAN+rVV10_at_250_C": {"equation": "C–H* + RuO₄ → C–(RuO₄·H)*", "doubts": ["Some of these results are doubtful; see the notes after them."], "sort": "addition of the face's C–H to two of its oxo ligands", "lengths_at_its_top_Å": {"C–H, parting": 1.49, "H–O, forming": 1.12, "O–C, forming": 2.27}, "bader_charge_of_the_gas's_atoms_at_its_end_e": -1.21, "reaction_energy_eV": {"r²SCAN+rVV10": -1.36, "rev-vdW-DF2": -1.07, "optB88-vdW": -1.23, "HSE06-D3(BJ)": -2.16, "ωB97M-V": -2.54, "spread": "1.47 eV (108%)"}, "vibrations": "calculated", "log10_prefactor_per_second_at_250_C": 11.5, "notes_on_the_results": {"doubts": ["Its reaction energy is that of a lower form of the product, to which no way was calculated."]}}, "other_reactions": [{"equation": "O–H* + RuO₄ → O–RuO₃(OH)*", "r²SCAN+rVV10": {"reaction_energy_eV": 0.54}, "notes_on_the_results": {"doubts": ["At 250 °C its product mostly falls back."]}}], "notes_on_the_results": {"doubts": ["The search for poses also met a reacted state at about -1.7 eV in r²SCAN+rVV10, below the bound molecule and every product on the surface that is given. No path to it is given, so the molecule may be held more firmly than these values and rates suggest."]}}}, "inhibitor_on_the_clean_surfaces": {"Cu(111)": {"cell": "0.88 nm², 64 atoms before the gas, 4×4 k-points and 510 eV", "whole_molecule": {"held_by": "1 bond between its S and the face's Cu", "shortest_distances_Å": {"its S to the face's Cu": 2.34}, "bader_charge_of_the_bound_molecule_e": 0.05, "binding_energy_eV": {"r²SCAN+rVV10": -1.14, "rev-vdW-DF2": -0.9, "optB88-vdW": -1.0, "spread": "0.24 eV (21%)"}, "vibrations": "calculated", "desorption": {"log10_prefactor_per_second_at_250_C": 17.3, "log10_rate_constant_per_second": {"r²SCAN+rVV10": [4.6, 7.0, 8.7], "rev-vdW-DF2": [7.4, 9.3, 10.6], "optB88-vdW": [6.3, 8.4, 9.9], "spread": [2.8, 2.3, 1.9]}}}, "fastest_reaction_by_r²SCAN+rVV10_at_250_C": {"equation": "BuSH → SBu* + H*, by S–H scission", "doubts": ["Some of these results are doubtful; see the notes after them."], "sort": "scission of its S–H bond", "lengths_at_its_top_Å": {"S–H, parting": 1.67}, "bader_charge_of_the_gas's_atoms_at_its_end_e": -0.68, "reaction_energy_eV": {"r²SCAN+rVV10": -1.89, "rev-vdW-DF2": -1.42, "optB88-vdW": -1.44, "spread": "0.47 eV (25%)"}, "vibrations": "calculated", "log10_prefactor_per_second_at_250_C": 13.1, "notes_on_the_results": {"doubts": ["Its reaction energy is that of a lower form of the product, to which no way was calculated."]}}, "other_reactions": [{"equation": "BuSH → SH* + C₄H₉*", "doubts": ["Some of these results are doubtful; see the notes after them."], "r²SCAN+rVV10": {"reaction_energy_eV": -1.34}, "notes_on_the_results": {"doubts": ["At 250 °C its product mostly falls back.", "Its reaction energy is that of a lower form of the product, to which no way was calculated."]}}]}, "SiOCH": {"cell": "1.45 nm², 109 atoms before the gas, 1×1 k-points and 540 eV", "whole_molecule": {"held_by": "1 hydrogen bond between its S and the face's H and 1 hydrogen bond between its H and the face's O", "shortest_distances_Å": {"its S to the face's H": 2.22, "its H to the face's O": 2.27}, "bader_charge_of_the_bound_molecule_e": 0.06, "binding_energy_eV": {"r²SCAN+rVV10": -0.76, "rev-vdW-DF2": -0.75, "optB88-vdW": -0.96, "HSE06-D3(BJ)": -0.87, "ωB97M-V": -0.77, "spread": "0.21 eV (28%)"}, "vibrations": "calculated", "desorption": {"log10_prefactor_per_second_at_250_C": 16.9, "log10_rate_constant_per_second": {"r²SCAN+rVV10": [9.3, 10.8, 11.7], "rev-vdW-DF2": [9.4, 10.8, 11.8], "optB88-vdW": [6.8, 8.8, 10.1], "HSE06-D3(BJ)": [7.9, 9.6, 10.8], "ωB97M-V": [9.1, 10.6, 11.6], "spread": [2.6, 2.0, 1.7]}}}, "fastest_reaction_by_r²SCAN+rVV10_at_250_C": {"equation": "OH* + BuSH → SBu* + H₂O", "sort": "condensation of its S–H with the face's O–H group", "lengths_at_its_top_Å": {"S–H, parting": 1.76, "Si–O, parting": 1.8, "H–O, forming": 1.11, "Si–S, forming": 2.4}, "reaction_energy_with_the_by_product_in_the_gas_eV": {"r²SCAN+rVV10": 0.29, "rev-vdW-DF2": 0.25, "optB88-vdW": 0.14, "HSE06-D3(BJ)": 0.13, "ωB97M-V": 0.24, "spread": "0.16 eV (55%)"}, "desorption_barrier_of_the_by_product_eV": {"r²SCAN+rVV10": 0.32, "rev-vdW-DF2": 0.26, "optB88-vdW": 0.31, "HSE06-D3(BJ)": 0.26, "ωB97M-V": 0.28, "spread": "0.06 eV (19%)"}, "vibrations": "calculated and estimated", "log10_prefactor_per_second_at_250_C": 11.5}, "other_reactions": [{"equation": "BuSH → SBu* + H*, by S–H scission, opening one of the face's Si–O bonds", "r²SCAN+rVV10": {"reaction_energy_eV": -0.4}, "notes_on_the_results": {"doubts": ["At 250 °C its product mostly falls back."]}}]}}, "inhibitor_layers": {"Cu(111)": {"form": "a layer of C₄H₉S from BuSH, held by S–Cu bonds (BuSH → C₄H₉S* + ½ H₂)", "molecules_in_the_cell": 9, "molecules_per_nm2": 6.1, "height_Å": 7.9, "bonds_to_the_face": {"S–Cu": {"for_each_molecule": 3.0, "mean_Å": 2.31}}, "share_of_the_face_hidden_from_above": 0.97, "widest_opening_from_above_Å": 0.4, "widest_opening_with_one_missing_Å": 2.2, "energy_of_adding_the_first_eV": {"r²SCAN+rVV10": -1.59, "rev-vdW-DF2": -1.2, "optB88-vdW": -1.23, "spread": "0.39 eV (25%)"}, "loss_by_heat": {"equation": "C₄H₉S* → C₄H₉* + S*", "doubts": ["Some of these results are doubtful; see the notes after them."], "reaction_energy_eV": {"r²SCAN+rVV10": 1.39, "rev-vdW-DF2": 1.29, "optB88-vdW": 1.25, "spread": "0.14 eV (10%)"}, "vibrations": "calculated and estimated", "log10_rate_of_crossing_its_top_per_molecule_per_second": {"r²SCAN+rVV10": [-5.1, -1.6, 0.7], "rev-vdW-DF2": [-3.7, -0.5, 1.7], "optB88-vdW": [-3.4, -0.3, 1.9], "spread": [1.7, 1.3, 1.2]}, "notes_on_the_results": {"doubts": ["By r²SCAN+rVV10 at 250 °C its product mostly falls back, so its rate of crossing is an upper limit on its decomposing by this path.", "In C₄H₉S* → C₄H₉* + S* nothing was followed to the gas. Its products lie where the path ended, which may be far above their lowest places. So the molecule may decompose nearly as fast as it crosses that top."]}}, "loss_by_H₂": {"equation": "C₄H₉S* + H₂ → BuSH + H*", "reaction_energy_with_the_by_product_in_the_gas_eV": {"r²SCAN+rVV10": 1.69, "rev-vdW-DF2": 1.47, "optB88-vdW": 1.7, "spread": "0.23 eV (14%)"}, "the_same_with_the_product_settled_to_a_lower_form_which_the_rates_do_not_use_eV": {"r²SCAN+rVV10": 1.4, "rev-vdW-DF2": 1.22, "optB88-vdW": 1.45, "spread": "0.23 eV (16%)"}, "vibrations": "calculated", "notes_on_the_results": {"doubts": ["This is of H₂'s binding. No bound state of the whole molecule was found."]}}}, "SiOCH": {"no_layer": "No layer was built, since by r²SCAN+rVV10 the whole molecule leaves within a second even at 100 °C, and no reaction that was found would leave a lasting product within an hour at 1 kPa and up to 400 °C."}}, "precursor_on_a_full_layer": {"Cu(111)": {"note": "These take the layer as given, though r²SCAN+rVV10 doesn't show it to stay at 350 °C.", "cell": "1.48 nm², with 234 atoms in the slab and its layer, 2×2 k-points and a cutoff of 540 eV", "doubts": ["Some of these results are doubtful; see the notes after them."], "whole_molecule": {"held_by": "the charge that it has traded with the surface, with no bond or hydrogen bond, going by distances", "shortest_distances_Å": {"its O to an inhibitor's H": 2.42}, "height_of_its_Ru_above_the_undisturbed_layer's_highest_heavy_atom_Å": 3.0, "bader_charge_of_the_bound_molecule_e": -0.46, "binding_energy_eV": {"r²SCAN+rVV10": -0.9, "rev-vdW-DF2": -0.8, "optB88-vdW": -0.94, "spread": "0.14 eV (16%)"}, "vibrations": "estimated", "desorption": {"log10_prefactor_per_second_at_250_C": 15.4, "log10_rate_constant_per_second": {"r²SCAN+rVV10": [6.0, 7.8, 9.0], "rev-vdW-DF2": [7.2, 8.8, 9.8], "optB88-vdW": [5.5, 7.5, 8.7], "spread": [1.7, 1.3, 1.1]}}}, "other_reactions": [{"equation": "[C₄H₈S]H* + RuO₄ → [C₄H₈S]ORuO₂(OH)*, where the inhibitor's group is in square brackets", "doubts": ["Some of these results are doubtful; see the notes after them."], "notes_on_the_results": {"doubts": ["Its saddle wasn't followed down to the reactants and the products."]}}], "notes_on_the_results": {"doubts": ["The bound precursor is partly or wholly an ion, with no bond to the face or the layer. Such ions repel, so this binding holds only for about one to a cell, and doesn't show that they would fill the sites. No hybrid checked that transfer of charge, which semilocal functionals tend to overstate."]}}}, "precursor_on_a_layer_with_one_molecule_missing": {"Cu(111)": {"note": "These take the layer as given, though r²SCAN+rVV10 doesn't show it to stay at 350 °C.", "cell": "1.48 nm², with 220 atoms in the slab and its layer, 2×2 k-points and a cutoff of 540 eV", "whole_molecule": {"held_by": "bonding of its O to the face's Cu", "shortest_distances_Å": {"its O to the face's Cu": 1.92}, "height_of_its_Ru_above_the_undisturbed_layer's_highest_heavy_atom_Å": -4.3, "bader_charge_of_the_bound_molecule_e": -1.47, "binding_energy_eV": {"r²SCAN+rVV10": -3.24, "rev-vdW-DF2": -2.38, "optB88-vdW": -2.56, "spread": "0.86 eV (27%)"}, "vibrations": "estimated", "desorption": {"log10_prefactor_per_second_at_250_C": 17.0, "log10_rate_constant_per_second": {"r²SCAN+rVV10": [-21.4, -14.1, -9.1], "rev-vdW-DF2": [-11.2, -5.8, -2.1], "optB88-vdW": [-13.4, -7.6, -3.6], "spread": [10.2, 8.3, 7.0]}}}, "reactions": "No further reaction was searched, since in the learned potential the precursor reacts freely with the face itself. The products of scission of its Ru–O bond didn't keep their bonds as DFT relaxed them."}}, "comparison": {"about": "These are calculated steps on ideal slabs, and no forecast of whether or where a film grows, even where the methods agree. A rule that we built on such steps called 22 of 50 published cases of selective deposition rightly (44%), where always saying “no selectivity” gets 25. What follows comes from the same states as the rates above. The precursor's uptake is how often an empty site gains it for at least a second. Where the bound molecule stays that long, every collision is assumed to count, less any that a calculated saddle before that state turns back. Otherwise it's the collisions times the chance of its likeliest reaction that leaves its central atom there. It has a range where a product can fall back or carry that atom off, or where the whole molecule, if it ignored its neighbours, would fill most sites but leaves within a second, as the further step that uses that state up takes a second or no time. Where r²SCAN+rVV10 has a by-product leave within that second, its calculated exit is the further step, and gives no range. By our own criterion the inhibitor stays where a lone molecule takes the layer's form within 100 s at 100 Pa, and then can't return to the gas within a second. A form that loses an H to a metal, or an acidic one to a bare metallic nitride's N or a metal's adsorbed O (whose hop to the metal is assumed), stays instead unless it's over 0.2 eV uphill in free energy, with that H adsorbed or gone as H₂ at 0.1 Pa, and always where we lack the H's energy. The layer is then taken to be complete, unless heat removes one of its molecules, or takes one over the top of a scission on a metal (other than a β hydrogen's), within a second, which may only thin it, and the precursor then has no rate. Nor has it where a form that wouldn't last crosses such a top, or loses one of two fragments other than H, sooner than it returns to the gas. Otherwise, where no form stays the surface is taken to be clean, though a few molecules may still break there, and where only another form does, whose layer wasn't calculated, the precursor has no rate. A layer is full by our own cut-off on what a further molecule gains, and a missing molecule's site is as it was before the inhibitor came. Further bonds, cross-links and reactions of a molecule's leftover ligands are left out, and only a few sorts of loss were searched. A form that has given off a by-product is assumed not to return, though on a hydroxylated oxide it might, by taking a neighbouring OH's proton.", "the_inhibitor's_fate": {"Cu(111)": {"r²SCAN+rVV10": ["stays", "stays", "may decompose"], "rev-vdW-DF2": ["stays", "stays", "may decompose"], "optB88-vdW": ["stays", "stays", "thins or decomposes"]}, "SiOCH": {"r²SCAN+rVV10": ["reacts too slowly to stay", "reacts too slowly to stay", "reacts too slowly to stay"], "rev-vdW-DF2": ["reacts too slowly to stay", "reacts too slowly to stay", "reacts too slowly to stay"], "optB88-vdW": ["reacts too slowly to stay", "reacts too slowly to stay", "reacts too slowly to stay"], "HSE06-D3(BJ)": ["reacts too slowly to stay", "reacts too slowly to stay", "reacts too slowly to stay"], "ωB97M-V": ["reacts too slowly to stay", "reacts too slowly to stay", "reacts too slowly to stay"]}}, "log10_of_the_precursor's_uptake_on_Cu(111)_over_that_on_SiOCH": {"without the inhibitor": {"r²SCAN+rVV10": [13.2, 11.5, 10.2], "rev-vdW-DF2": [13.8, 11.9, 10.6], "optB88-vdW": [12.0, 10.5, 9.5], "spread": [1.8, 1.4, 1.1]}}, "at_250_C": {"the inhibitor": "By r²SCAN+rVV10, on Cu(111) the inhibitor stays, and on SiOCH it reacts too slowly to stay. On Cu(111) heat breaks up a better-held molecule of the layer in very roughly 10^2 s (C₄H₉S* → C₄H₉* + S*, +1.4 eV), though its fragments lie so high, where its path ended, that they would nearly always rejoin. What that leaves can differ from the calculated gap.", "without the inhibitor": "By r²SCAN+rVV10, on Cu(111) the precursor binds by 3.6 eV and stays, and is assumed to be taken up at every collision, which is an upper limit, as any barrier on its way in is left out. On SiOCH the precursor is taken up by reacting (C–H* + RuO₄ → C–(RuO₄·H)*), at about 10^-7 s⁻¹. On SiOCH a reaction whose path wasn't found could be faster. Its calculated uptake is at least tenfold faster on Cu(111) by all 3 methods."}}, "run_times": {"about": "Measured hours of all the calculations that this pair draws on, most of which other records share. A card is a GPU.", "programs": ["dft", "dft", "PET-MAD-S 1.6.0", "simple-dftd3 1.7"], "r²SCAN+rVV10": {"core_hours": 1661.42}, "rev-vdW-DF2": {"core_hours": 189.36}, "optB88-vdW": {"core_hours": 212.79}, "HSE06-D3(BJ)": {"core_hours": 0.11, "card_hours": 0.09}, "ωB97M-V": {"core_hours": 0.31, "card_hours": 0.18}, "searches, and other runs": {"core_hours": 566.74, "card_hours": 0.2}}}